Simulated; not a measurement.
{"material": "amorphous SiO₂/largely crystalline HfO₂ with an oxide layer of 75% Lu and 25% Pm", "family": "dipole layers between amorphous silica and largely crystalline hafnia", "design": {"dopant": "Pm", "codopant": "Lu", "share": 75}, "added_cations_1e14_per_cm2": {"Lu": 5.44, "Pm": 1.81}, "method": "Learned potentials made this structure. NEP89 quenched the two films, and PET-MAD relaxed them, and then, with every mass set to 25 u, melted the middle of the stack at 5000 K, held it at 3200 K for 4.5 ps, cooled it to 1400 K in 9 ps and then to 100 K, and relaxed it. r²SCAN in our DFT code at 500 eV (PAW, Γ point, dipole correction) then relaxed it for up to 12 steps, towards 0.12 eV/Å. Atoms tagged 0 stayed where the potentials put them, and those tagged 2 moved as one body. The undoped stacks' and crystalline oxides' values were calculated beforehand in our DFT code, with the same PAW files. A threshold shift is the vacuum step of a blank, which is the same stack with a layer of HfO₂, less this stack's. The learned potential is poor for open 4f shells, so it melted La in place of Pm, and only the DFT relaxation tells the two apart. There Pm is trivalent, with its 4f electrons held in the core, so their levels are left out of the gap.", "check_against_measurements": "This method missed its check: for six elements, differences between mean shifts were 0.32 V off, where 0.25 was allowed and predicting no change gives 0.44. That supports a large change's direction, and not its size. The other quantities are unchecked. No measured shift was compared for Lu. No measured shift was compared for Pm.", "limits": "There is no silicon channel, gate metal or fixed charge, and the layer was put at the interface by hand. The potentials have no explicit long-range electrostatics. PET-MAD's energies favour large dipoles more than r²SCAN's do, so it probably exaggerates differences between layers. The slab's free faces can set its gap. The melt's height is fixed by an assumed volume for each oxide, which the added thickness mostly repeats.", "note": "This is one small glass. Its step scatters from glass to glass by 0.6 to 1.2 V, depending on the layer, so only the mean of many is a prediction. A state's shares are as our DFT code divides it among the atoms, and another division would give other shares.", "caution": "Some of these results are doubtful; see the notes after them.", "zero_of_the_shifts": "The blank only adds HfO₂ to HfO₂, which should shift nothing, yet its vacuum step lies 0.26 ± 0.05 V from that of the stack with no layer, for an unknown cause. So the zero of these shifts is unsure by about that much, and those from the blank were mostly more negative than the measured ones.", "threshold_shift_of_all_cells_V": {"mean": -0.288, "standard_error": 0.068, "cells": 128, "mean_from_the_stack_with_no_layer": -0.024}, "r2SCAN": {"vacuum_step_hafnia_less_silica_eV": -1.149, "slab_gap_eV": 4.12, "highest_filled_state_shares": {"Si": 0.01, "O": 0.91, "Hf": 0.03, "Lu": 0.05, "Pm": 0.0}, "lowest_empty_state_shares": {"Si": 0.0, "O": 0.4, "Hf": 0.6, "Lu": 0.0, "Pm": 0.0}, "threshold_shift_V": -0.092, "largest_force_left_eV_per_angstrom": 0.441, "dopants": {"Lu": {"effective_coordination_number": 5.59, "oxygen_bond_angstrom": 2.242, "share_of_its_oxygens_on_Si": 0.46, "share_of_its_oxygens_on_Hf": 0.68}, "Pm": {"effective_coordination_number": 4.43, "oxygen_bond_angstrom": 2.301, "share_of_its_oxygens_on_Si": 0.67, "share_of_its_oxygens_on_Hf": 0.44}}, "Si_O_Si_bridges": 41, "oxygens_on_one_Si": 16, "O_O_bonds": 0}, "structure_from_the_learned_potentials": {"cell_angstrom": [10.5, 10.5, 29.0], "elements": "Si Si O O O O Si Si O Si Si Si O O Si O O O O O Si Si Si O Si Si O O Si Si O Si O O O O O Si Si O O O O O O O O O O O Si O Si O O O Si O O O Si O O O O O O O O Si Si O O O O O Hf Hf Hf O O O Hf O O O O O Hf O Hf O Hf O O O O Hf O O Hf O Hf Hf Hf O O Hf Hf O Hf O O O O O Hf O O O O O Hf Hf Hf O Hf O Hf O O O O O O Hf O O O O O Hf O Hf Lu O O Lu Pm O Pm O O Lu Lu O O Lu O O Lu O O O", "tags": "11101110100010000010101010011111000100001110011001001010010111100110010111211111121212222121212112221222111211222212111221212112221111222222112111111111111111111111", "positions_angstrom": [[8.207, 4.514, 15.415], [8.036, 1.133, 9.115], [1.879, 5.68, 9.481], [2.651, 1.291, 7.167], [10.328, 3.858, 12.724], [0.849, 6.011, 13.419], [0.624, 9.304, 14.615], [8.625, 1.405, 6.058], [7.071, 9.687, 16.369], [2.862, 2.906, 7.098], [1.826, 6.92, 8.45], [10.411, 3.842, 6.008], [4.389, 5.663, 10.015], [6.499, 3.457, 7.331], [7.624, 4.631, 7.375], [4.256, 3.054, 6.176], [7.015, 5.874, 6.551], [8.949, 10.359, 5.635], [8.561, 1.63, 12.729], [7.37, 8.236, 5.509], [9.546, 2.059, 11.519], [3.783, 0.12, 7.204], [3.09, 4.638, 9.827], [3.461, 9.398, 6.173], [7.731, 7.377, 11.607], [7.291, 8.768, 8.716], [8.755, 1.414, 7.701], [9.013, 6.366, 11.811], [0.767, 4.583, 16.428], [7.632, 3.794, 10.168], [7.623, 8.524, 12.754], [4.604, 6.824, 11.144], [2.096, 7.242, 5.304], [6.136, 8.044, 7.825], [7.091, 1.838, 5.571], [0.081, 0.162, 15.406], [9.135, 4.276, 6.92], [0.604, 6.722, 5.792], [6.324, 7.329, 6.362], [3.176, 3.6, 8.556], [8.558, 5.394, 14.0], [6.676, 4.058, 11.425], [7.05, 2.337, 9.582], [7.843, 4.937, 8.939], [9.776, 2.42, 5.426], [7.655, 8.09, 10.132], [1.776, 8.305, 9.333], [1.421, 3.504, 6.591], [3.222, 7.095, 7.627], [9.156, 3.356, 10.58], [3.409, 7.758, 6.149], [8.639, 8.682, 7.756], [9.888, 5.418, 12.962], [4.869, 7.239, 5.64], [2.473, 10.278, 10.991], [10.0, 7.893, 5.526], [8.78, 8.806, 6.108], [0.614, 1.6, 11.669], [7.026, 10.352, 8.963], [4.192, 8.304, 10.615], [1.705, 0.489, 12.26], [5.17, 2.468, 16.511], [2.922, 3.866, 11.209], [5.224, 0.85, 6.98], [3.758, 9.966, 8.666], [1.174, 3.02, 16.019], [2.613, 1.427, 13.175], [0.204, 5.249, 5.171], [0.657, 6.54, 7.409], [3.013, 9.223, 9.901], [5.748, 2.313, 6.459], [9.011, 0.828, 10.375], [3.66, 0.272, 16.683], [6.192, 2.585, 20.106], [7.88, 2.531, 23.824], [0.951, 7.683, 18.126], [5.496, 0.546, 16.012], [4.789, 4.24, 19.621], [2.28, 6.086, 18.376], [1.121, 0.919, 17.887], [7.566, 5.684, 16.447], [2.63, 6.035, 23.817], [7.531, 6.015, 18.535], [10.321, 2.534, 23.766], [0.813, 4.489, 18.075], [7.882, 6.029, 23.819], [2.623, 9.534, 23.821], [10.275, 7.786, 21.81], [9.026, 7.782, 23.396], [3.729, 4.188, 14.338], [6.439, 9.53, 22.296], [0.99, 9.547, 20.121], [9.027, 0.78, 23.398], [6.199, 5.942, 20.159], [7.552, 4.277, 22.007], [3.674, 5.965, 19.887], [6.212, 7.714, 18.286], [3.773, 0.782, 23.397], [5.026, 0.781, 21.812], [7.555, 0.778, 22.01], [7.399, 9.378, 18.405], [5.026, 7.78, 21.81], [3.774, 7.783, 23.394], [3.776, 4.283, 23.398], [4.737, 7.788, 19.63], [3.552, 7.569, 17.919], [1.959, 8.655, 15.325], [1.19, 6.035, 22.29], [4.914, 0.739, 19.756], [8.992, 9.652, 19.673], [6.44, 6.029, 22.295], [7.554, 7.782, 22.008], [5.026, 4.281, 21.813], [10.277, 0.782, 21.811], [8.533, 4.099, 18.729], [10.322, 6.034, 23.764], [4.975, 4.653, 16.037], [6.212, 9.487, 20.17], [1.021, 6.035, 20.135], [2.304, 7.786, 22.002], [2.305, 0.785, 22.005], [3.74, 9.648, 19.405], [6.439, 2.528, 22.297], [10.14, 1.663, 16.484], [1.187, 9.535, 22.291], [0.534, 2.57, 20.159], [10.421, 0.691, 19.632], [10.318, 9.535, 23.766], [1.19, 2.534, 22.293], [2.628, 2.534, 23.822], [6.197, 0.66, 18.175], [3.552, 4.416, 17.737], [1.895, 5.701, 16.19], [9.0, 6.195, 19.955], [5.064, 9.53, 23.764], [9.027, 4.279, 23.394], [5.07, 2.53, 23.77], [5.072, 6.034, 23.77], [7.875, 9.531, 23.829], [2.304, 4.284, 22.007], [4.781, 6.425, 15.263], [10.169, 4.439, 19.767], [10.276, 4.28, 21.808], [10.125, 7.876, 19.6], [2.962, 2.265, 17.334], [9.032, 1.263, 18.128], [9.896, 8.283, 14.696], [5.498, 4.795, 13.0], [6.897, 0.297, 12.255], [6.198, 6.673, 11.668], [7.868, 7.783, 15.184], [8.433, 2.896, 16.024], [3.718, 2.324, 19.335], [2.706, 6.695, 14.424], [7.216, 2.63, 17.992], [9.829, 4.897, 15.922], [6.028, 4.508, 18.034], [2.333, 9.298, 17.587], [6.568, 4.176, 14.787], [8.675, 7.774, 17.981], [1.989, 3.439, 12.984], [3.889, 6.405, 12.529], [5.772, 0.48, 14.099], [0.991, 9.773, 13.088]]}, "structure_after_r2SCAN": {"cell_angstrom": [10.5, 10.5, 29.0], "elements": "Si Si O O O O Si Si O Si Si Si O O Si O O O O O Si Si Si O Si Si O O Si Si O Si O O O O O Si Si O O O O O O O O O O O Si O Si O O O Si O O O Si O O O O O O O O Si Si O O O O O Hf Hf Hf O O O Hf O O O O O Hf O Hf O Hf O O O O Hf O O Hf O Hf Hf Hf O O Hf Hf O Hf O O O O O Hf O O O O O Hf Hf Hf O Hf O Hf O O O O O O Hf O O O O O Hf O Hf Lu O O Lu Pm O Pm O O Lu Lu O O Lu O O Lu O O O", "tags": "11101110100010000010101010011111000100001110011001001010010111100110010111211111121212222121212112221222111211222212111221212112221111222222112111111111111111111111", "positions_angstrom": [[7.906, 4.494, 14.917], [8.024, 1.132, 9.108], [1.912, 5.678, 9.501], [2.651, 1.291, 7.167], [10.109, 3.694, 12.502], [0.795, 5.727, 13.039], [0.456, 9.205, 14.217], [8.625, 1.405, 6.058], [6.916, 9.643, 15.782], [2.862, 2.906, 7.098], [1.826, 6.92, 8.45], [10.411, 3.842, 6.008], [4.456, 5.616, 9.92], [6.499, 3.457, 7.331], [7.624, 4.631, 7.375], [4.256, 3.054, 6.176], [7.015, 5.874, 6.551], [8.949, 10.359, 5.635], [8.784, 1.565, 12.802], [7.37, 8.236, 5.509], [9.595, 2.197, 11.54], [3.783, 0.12, 7.204], [3.13, 4.633, 9.801], [3.461, 9.398, 6.173], [7.714, 7.254, 11.493], [7.291, 8.768, 8.716], [8.755, 1.414, 7.701], [9.03, 6.274, 11.461], [0.433, 4.623, 15.933], [7.625, 3.739, 10.064], [7.669, 8.352, 12.688], [4.631, 6.835, 11.01], [2.096, 7.242, 5.304], [6.136, 8.044, 7.825], [7.091, 1.838, 5.571], [-0.256, -0.056, 15.04], [9.135, 4.276, 6.92], [0.604, 6.722, 5.792], [6.324, 7.329, 6.362], [3.176, 3.6, 8.556], [8.428, 5.391, 13.599], [6.716, 4.008, 11.322], [6.994, 2.319, 9.484], [7.843, 4.937, 8.939], [9.776, 2.42, 5.426], [7.661, 8.14, 10.13], [1.763, 8.302, 9.334], [1.421, 3.504, 6.591], [3.222, 7.095, 7.627], [9.156, 3.288, 10.368], [3.409, 7.758, 6.149], [8.639, 8.682, 7.756], [9.779, 5.322, 12.628], [4.869, 7.239, 5.64], [2.535, 10.31, 10.956], [10.0, 7.893, 5.526], [8.78, 8.806, 6.108], [0.67, 1.686, 11.418], [7.026, 10.352, 8.963], [4.221, 8.302, 10.504], [1.604, 0.501, 12.112], [5.068, 2.479, 16.015], [3.117, 3.843, 11.218], [5.224, 0.85, 6.98], [3.758, 9.966, 8.666], [0.815, 3.112, 15.324], [2.355, 1.366, 13.239], [0.204, 5.249, 5.171], [0.657, 6.54, 7.409], [3.011, 9.224, 9.875], [5.748, 2.313, 6.459], [8.916, 0.828, 10.428], [3.497, 0.317, 16.147], [5.922, 2.58, 19.54], [7.611, 2.566, 23.236], [0.713, 7.727, 17.543], [5.339, 0.551, 15.432], [4.475, 4.219, 19.068], [2.039, 6.118, 17.82], [0.911, 1.033, 17.266], [7.137, 5.638, 15.921], [2.362, 6.071, 23.23], [7.278, 6.005, 18.05], [10.053, 2.569, 23.179], [0.629, 4.396, 17.548], [7.613, 6.065, 23.231], [2.355, 9.57, 23.233], [10.007, 7.822, 21.222], [8.758, 7.818, 22.809], [3.514, 4.124, 14.123], [6.171, 9.566, 21.708], [0.76, 9.599, 19.506], [8.759, 0.815, 22.811], [5.943, 6.012, 19.611], [7.284, 4.312, 21.419], [3.424, 5.967, 19.342], [5.983, 7.714, 17.719], [3.505, 0.817, 22.809], [4.757, 0.816, 21.224], [7.286, 0.814, 21.423], [7.154, 9.377, 17.824], [4.758, 7.815, 21.222], [3.505, 7.819, 22.806], [3.508, 4.318, 22.81], [4.508, 7.788, 19.07], [3.297, 7.614, 17.42], [1.868, 8.734, 14.896], [0.922, 6.071, 21.703], [4.672, 0.751, 19.162], [8.78, 9.678, 19.018], [6.171, 6.065, 21.708], [7.285, 7.817, 21.421], [4.757, 4.316, 21.226], [10.009, 0.817, 21.223], [8.27, 4.099, 18.232], [10.054, 6.07, 23.176], [4.882, 4.754, 15.629], [5.978, 9.51, 19.593], [0.767, 6.07, 19.543], [2.035, 7.821, 21.414], [2.036, 0.82, 21.417], [3.506, 9.67, 18.885], [6.17, 2.563, 21.709], [9.869, 1.628, 15.862], [0.919, 9.57, 21.704], [0.298, 2.595, 19.602], [10.213, 0.744, 19.011], [10.049, 9.57, 23.178], [0.922, 2.569, 21.706], [2.36, 2.57, 23.234], [6.001, 0.632, 17.607], [3.336, 4.457, 17.192], [1.552, 5.754, 15.721], [8.77, 6.23, 19.391], [4.796, 9.566, 23.176], [8.758, 4.314, 22.806], [4.802, 2.566, 23.182], [4.804, 6.07, 23.182], [7.607, 9.566, 23.241], [2.036, 4.319, 21.419], [4.429, 6.518, 15.066], [9.933, 4.454, 19.192], [10.008, 4.315, 21.22], [9.9, 7.907, 19.002], [2.787, 2.342, 16.631], [8.825, 1.321, 17.533], [9.95, 7.991, 14.258], [5.078, 4.468, 12.479], [7.294, 0.102, 12.136], [6.188, 6.616, 11.51], [7.948, 7.671, 14.965], [8.186, 2.925, 15.488], [3.476, 2.325, 18.69], [2.558, 6.75, 14.096], [6.96, 2.612, 17.469], [9.452, 5.044, 15.654], [5.793, 4.506, 17.586], [2.128, 9.391, 17.108], [6.327, 4.192, 14.216], [8.442, 7.74, 17.367], [1.82, 3.42, 12.911], [3.81, 6.397, 12.312], [5.698, 0.575, 13.544], [0.718, 9.768, 12.706]]}, "notes_on_the_results": {"known_limit": "Where our DFT code holds a lanthanide's 4f shell in the core, it uses pslibrary's PAW files with an added f projector. That projector was set by agreement with VASP, so a repeat in VASP isn't wholly independent. "}, "run_times": ["melt and quench of 2 cells with the learned potential PET-MAD, 64 runs (164 atoms): 2,552 to 5,030 s each on 4 vCPUs (AMD EPYC, Intel Xeon).", "r²SCAN relaxation in our DFT code, 128 runs (164 atoms): 147 to 1,136 s each on 16 vCPUs (AMD EPYC, Intel Xeon).", "HSE06 single point in our DFT code, 4 runs (164 atoms): 464 to 1,301 s each on 16 vCPUs (AMD EPYC, Intel Xeon)."]}